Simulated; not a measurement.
{"formula": "Pt2AuZn8", "space_group": "Immm", "property": "Mössbauer parameters", "of": {"nucleus": "197Au"}, "method": {"name": "r²SCAN", "program": "dft", "known_error": "Those of linear gold(I) were 11 to 38% too small, and those of square-planar gold(III) up to 1.9 mm/s off, most of all where the measured one is near zero."}, "notes": ["Spin–orbit coupling is left out, which can move the gradients at and beside Pt and Au. In our tests it moved some heavy elements' by next to nothing, and Bi's in Bi₂Se₃ by over half.", "The line was fitted to shifts from −1.47 to +2.45 mm/s, so one outside that range may be further off."], "values": {"sites": {"Au": {"isomer_shift_mm_per_s": null, "quadrupole_splitting_mm_per_s": -0.95, "Vzz_1e21_V_per_m2": -8.72, "asymmetry": 0.41, "Vzz_axis": "along b"}}}, "structure": {"cell": {"a": 4.074, "b": 7.086, "c": 11.428}, "sites": [["Pt", "4i", 0, 0, 0.3031], ["Au", "2a", 0, 0, 0], ["Zn", "4h", 0, 0.1898, 0.5], ["Zn", "4j", 0.5, 0, 0.1521], ["Zn", "8l", 0, 0.2846, 0.1537]], "relaxed_in": "r²SCAN", "starting_structure": "a calculated one from the Alexandria database"}, "ground_state": {"method": "r²SCAN", "program": "dft", "energy_above_hull_meV_per_atom": 32, "magnetic_order": "none"}, "notes_on_the_results": {"notes": ["The parameters are for atoms at rest. Velocities are for the γ ray of 77.3 keV. The splitting has the sign of eQVzz, for the ground level's tabulated quadrupole moment Q of +547 mb (Stone, IAEA, INDC(NDS)-0833, 2021).", "At Au the isomer shift comes out as +2.65 mm/s.", "By Löwdin's projections in the DFT code, Au's d orbitals hold 9.76 electrons, and dxy + dx²−y² − (dxz + dyz)/2 − dz² is 0.00, with z along the axis of Vzz. These counts move charge from anions to cations, so they compare only between sites with like neighbours, and to about 0.03 electron. A positive imbalance makes Vzz more positive, but uneven p orbitals, which aren't counted, often outweigh it.", "The isomer shift is against a source in Pt, from the density at the nucleus by a straight line that is fitted to the measured shifts of 12 sites. It misses those by nearly a fifth of their range, so the shift isn't given as a value."]}, "run_times": {"this_property": ["r²SCAN single point with electric field gradients (11 atoms, 1,152 k-points): 34 s on 4 vCPUs (Intel Xeon).", "r²SCAN single point with electric field gradients on a coarser k-mesh as a check (11 atoms, 540 k-points): 34 s on 4 vCPUs (Intel Xeon).", "r²SCAN single point (11 atoms, 540 k-points): 43 s on 4 vCPUs (AMD EPYC).", "Together these used 7.4 vCPU-minutes."]}}